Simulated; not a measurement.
{"formula": "BiAlSe3", "space_group": "Ama2", "property": "relaxed structure and formation energy", "method": {"name": "r²SCAN+rVV10", "program": "dft", "known_error": "On layered crystals in our tests, it missed measured formation enthalpies by 0.08 eV per atom and volumes by 1.9% on average. Its competing phases and elements may have used one too. Put on one zero, their energies agreed within 0.13 meV per atom in nine of ten, but about one magnetic run in fifty ended in another state."}, "notes": ["A learned potential took the relaxation's first steps, and DFT finished it. No distortion of lower symmetry was looked for, except any that an order of spins or orbitals brings, so the crystal may be unstable against one.", "The values with spin–orbit coupling rest on a further run, with no atom moved. All the others leave it out. In our tests on four compounds of Pb, formation energies lay 0.12 eV per atom below measured enthalpies on average without the coupling, and 0.03 below with it.", "The hull is built from a list of measured and predicted phases of these elements, in the same method. Most of those were relaxed by a learned potential and then loosely by DFT, which in a few left the potential's cell as it was.", "Without spin–orbit coupling, which lowers free atoms of Tl, Pb, Bi and Po, the cohesive energy is too high.", "A label such as Se1 counts that element's sites, in the structure's order.", "The formation energy is relative to rhombohedral Bi, fcc Al and trigonal Se.", "Our list of phases has no other structure of this formula, so none was compared.", "Without spin–orbit coupling, the gap in r²SCAN+rVV10 of a compound of Pb, Bi or Po can be far wider than the real one, as it is in PbTe and Bi₂Te₃.", "With spin–orbit coupling a gap in r²SCAN+rVV10 is usually too narrow, so it needn't be nearer the real one than the gap without."], "caution": "Some of these results are doubtful; see the notes after them.", "structure": {"cell": {"a": 4.016, "b": 22.27, "c": 6.526}, "sites": [["Bi", "4b", 0.25, 0.1628, 0], ["Al", "4b", 0.25, 0.3827, 0.0562], ["Se", "4b", 0.25, 0.0699, 0.7061], ["Se", "4b", 0.25, 0.286, 0.2143], ["Se", "4b", 0.25, 0.4079, 0.7059]], "relaxed_in": "r²SCAN+rVV10", "before_relaxation": {"source": "a calculated one from the Alexandria database", "space_group": "Ama2", "cell": {"a": 4.055, "b": 24.458, "c": 6.642}, "sites": [["Bi", "4b", 0.25, 0.17, 0], ["Al", "4b", 0.25, 0.372, 0.0609], ["Se", "4b", 0.25, 0.0836, 0.7095], ["Se", "4b", 0.25, 0.2833, 0.2181], ["Se", "4b", 0.25, 0.3933, 0.7113]]}}, "values": {"formation_energy_eV_per_atom": -0.685, "energy_above_hull_meV_per_atom": 32, "cohesive_energy_eV_per_atom": 3.56, "band_gap_eV": 1.92, "gap_is_direct": false, "least_direct_gap_eV": 2.14, "density_g_per_cm3": 5.38, "volume_Å3_per_atom": 29.18, "magnetic_order": "none", "formation_energy_with_spin_orbit_eV_per_atom": -0.626, "band_gap_with_spin_orbit_eV": 1.32, "least_direct_gap_with_spin_orbit_eV": 1.56, "dimensions_of_bonding": 2, "is_polar": true, "nearest_neighbours_Å": {"Al–Se": 2.35, "Bi–Se": 2.82}, "neighbours": {"Bi": "6 Se at 2.82 to 3.08 Å [BiSe₆ octahedron, angles 82 to 106°]", "Al": "4 Se (1 at 2.35, 1 at 2.39 and 2 at 2.47 Å) [AlSe₄ tetrahedron, angles 102 to 129°]", "Se1": "2 Al at 2.47 Å (109° apart) and 1 Bi at 2.82 Å", "Se2": "1 Al at 2.39 Å and 3 Bi (2 at 2.97 and 1 at 3.08 Å)", "Se3": "1 Al at 2.35 Å and 2 Bi at 2.88 Å"}, "shortest_distances_of_other_pairs_Å": {"Bi–Al": 3.67}, "lowest_mixture_of_other_formulas": [{"formula": "Bi2Se3", "space_group": "R-3m", "share_of_atoms": 0.5, "formation_energy_eV_per_atom": -0.439, "structure_is_from": "the Materials Project"}, {"formula": "Al2Se3", "space_group": "Pnma", "share_of_atoms": 0.5, "formation_energy_eV_per_atom": -0.996, "structure_is_by_analogy": true}], "energy_above_that_mixture_meV_per_atom": 32}, "notes_on_the_results": {"notes": ["In a separate calculation of its elastic constants at 0 K, a strain lowered the structure's energy, so it came out mechanically unstable. These values are for it undistorted.", "Through its 6 Se, Bi shares edges with 2 Bi and 2 Al, and corners with 4 Bi (Bi–Se–Bi 129°) and 3 Al. Through its 4 Se, Al shares edges with 2 Bi, and corners with 3 Bi and 2 Al (Al–Se–Al 109°).", "The strongest bonds, judged by their lengths, form layers, and the shortest contact between those is Se–Se at 3.71 Å.", "The Al₂Se₃ in the mixture lies 5 meV per atom below a measured form, which is in space group Cc (COD 2310488).", "No moments survive from a start with parallel spins.", "The band gap is indirect, from a point near k = (0.18, 0, 0) to the zone-boundary point k = (0, 1, 0). The least direct gap lies at the zone-boundary point k = (0, 1, 0). Here k is in the reciprocal axes of the conventional cell."]}, "run_times": {"relaxation_and_ground_state": ["The learned potential PET-MAD, first guess at the structure, which DFT may not use (10 atoms): 11 s on 4 vCPUs (Intel Xeon).", "r²SCAN+rVV10 single point, 2 runs (10 atoms): 12 s (18 k-points) and 21 s (36 k-points, spin-polarised) on 4 vCPUs (Intel Xeon).", "r²SCAN+rVV10 relaxation, 2 runs (10 atoms): 8 s (144 k-points, 2 steps) and 14 s (36 k-points, 10 steps) on 16 vCPUs (AMD EPYC).", "r²SCAN+rVV10 single point with band energies, 3 runs (10 atoms, 36 k-points): from 10 s (bands at 15 k-points) to 25 s (bands at 39 k-points) on 4 vCPUs, summing to 55 s.", "r²SCAN+rVV10+SOC single point with band energies (10 atoms, 18 k-points, bands at 12 k-points): 53 s on 4 vCPUs (Intel Xeon Platinum 8488C).", "r²SCAN+rVV10+SOC single point with band energies (10 atoms, 18 k-points, with a search for the band edges over many further k-points): 20 s on 16 vCPUs (AMD EPYC).", "Together these used 21 vCPU-minutes."]}}